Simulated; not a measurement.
{"formula": "SrSnGe2S6", "space_group": "C2/c", "property": "relaxed structure and formation energy", "method": {"name": "r²SCAN+rVV10", "program": "dft"}, "notes": ["A learned potential took the relaxation's first steps, and DFT finished it. No distortion of lower symmetry was looked for, except any that an order of spins or orbitals brings, so the crystal may be unstable against one.", "The values with spin–orbit coupling rest on a further run, with no atom moved. All the others leave it out.", "The hull is built from a list of measured and predicted phases of these elements, in the same method. Most of those were relaxed by a learned potential and then loosely by DFT, which in a few left the potential's cell as it was.", "A label such as S1 counts that element's sites, in the structure's order.", "Our list of phases has no other structure of this formula, so none was compared.", "The gap in r²SCAN+rVV10 is typically 20 to 30% too narrow, by our tests."], "values": {"formation_energy_eV_per_atom": -0.776, "energy_above_hull_meV_per_atom": 94, "cohesive_energy_eV_per_atom": 3.98, "band_gap_eV": 1.51, "gap_is_direct": false, "least_direct_gap_eV": 1.58, "density_g_per_cm3": 3.6, "volume_Å3_per_atom": 25.12, "magnetic_order": "none", "formation_energy_with_spin_orbit_eV_per_atom": -0.773, "band_gap_with_spin_orbit_eV": 1.51, "least_direct_gap_with_spin_orbit_eV": 1.58, "dimensions_of_bonding": 3, "is_polar": false, "nearest_neighbours_Å": {"Ge–S": 2.16, "Sn–S": 2.82, "Sr–S": 2.83}, "neighbours": {"Sr": "6 S (2 at 2.83, 2 at 2.91 and 2 at 2.95 Å) [SrS₆ octahedron, angles 69 to 116°]", "Sn": "4 S at 2.82 Å [SnS₄, all to one side, with angles of 72, 76, 86 and 157°]", "Ge": "4 S at 2.16 to 2.30 Å [GeS₄ tetrahedron, angles 104 to 114°]", "S1": "1 Ge at 2.21 Å, 1 Sn at 2.82 Å and 2 Sr at 2.91 and 2.95 Å", "S2": "2 Ge at 2.29 and 2.30 Å (122° apart)", "S3": "1 Ge at 2.16 Å, 1 Sn at 2.82 Å and 1 Sr at 2.83 Å"}, "shortest_distances_of_other_pairs_Å": {"Sn–Ge": 3.94}, "lowest_mixture_of_other_formulas": [{"formula": "Sr2Ge2S5", "space_group": "P2_1/c", "share_of_atoms": 0.45, "formation_energy_eV_per_atom": -1.375, "structure_is_by_analogy": true}, {"formula": "SnGeS3", "space_group": "P2_1/c", "share_of_atoms": 0.25, "formation_energy_eV_per_atom": -0.454, "structure_is_from": "the Materials Project"}, {"formula": "GeS2", "space_group": "I-42d", "share_of_atoms": 0.15, "formation_energy_eV_per_atom": -0.399, "structure_is_from": "the Materials Project"}, {"formula": "SnS2", "space_group": "P-3m1", "share_of_atoms": 0.15, "formation_energy_eV_per_atom": -0.521, "structure_is_from": "the Materials Project"}], "energy_above_that_mixture_meV_per_atom": 94}, "structure": {"cell": {"a": 13.066, "b": 11.528, "c": 6.978, "beta": 107.05}, "sites": [["Sr", "4e", 0, 0.1149, 0.25], ["Sn", "4e", 0, 0.7066, 0.25], ["Ge", "8f", 0.2131, 0.4138, 0.2334], ["S", "8f", 0.1104, 0.0961, 0.6762], ["S", "8f", 0.1429, 0.448, 0.4947], ["S", "8f", 0.1512, 0.2454, 0.1221]], "relaxed_in": "r²SCAN+rVV10", "before_relaxation": {"source": "a calculated one from the Alexandria database", "space_group": "C2/c", "cell": {"a": 13.136, "b": 11.953, "c": 6.988, "beta": 106.07}, "sites": [["Sr", "4e", 0, 0.1114, 0.25], ["Sn", "4e", 0, 0.7033, 0.25], ["Ge", "8f", 0.2139, 0.4133, 0.2391], ["S", "8f", 0.1093, 0.0986, 0.68], ["S", "8f", 0.1451, 0.4494, 0.5059], ["S", "8f", 0.1469, 0.252, 0.1245]]}}, "notes_on_the_results": {"notes": ["Through its 6 S, Sr shares edges with 2 Sr and 3 Sn, and corners with 6 Ge. Through its 4 S, Sn shares edges with 3 Sr, and corners with 4 Ge. Through its 4 S, Ge shares corners with 3 Sr, 2 Sn and 2 Ge (Ge–S–Ge 122°).", "The formation energy is relative to fcc Sr (ferromagnetic in r²SCAN+rVV10, unlike the real metal; the moments lower that metal by about 8 meV per Sr atom), grey Sn, diamond Ge and orthorhombic S₈.", "No moments survive from a start with parallel spins.", "The band gap is indirect, from the zone-boundary point k = (1, 0, 0) to a point near k = (0.43, 0, −0.1). The least direct gap lies at a point near k = (0.87, 0, 0.06). Here k is in the reciprocal axes of the conventional cell."], "on_the_method": {"known_error": "On compounds with a large volume per atom in our tests, it missed measured formation enthalpies by 0.06 eV per atom and volumes by 1.7% on average. Its competing phases and elements may have used any of our builds. Put on one zero, their energies agreed within 0.13 meV per atom in nine of ten, but about one magnetic run in fifty ended in another state."}}, "run_times": {"relaxation_and_ground_state": ["The learned potential PET-MAD, first guess at the structure, which DFT may not use (20 atoms): 17 s on 4 vCPUs (AMD EPYC).", "r²SCAN+rVV10 single point, 2 runs (20 atoms): 5 s (24 k-points, spin-polarised) and 11 s (90 k-points) on 16 vCPUs (AMD EPYC).", "r²SCAN+rVV10 single point (20 atoms, 12 k-points): 8 s on 4 vCPUs (AMD EPYC).", "r²SCAN+rVV10 relaxation (20 atoms, 24 k-points, 7 steps): 13 s on 16 vCPUs (AMD EPYC).", "r²SCAN+rVV10 single point with band energies, 3 runs (20 atoms, 24 k-points): from 16 s (bands at 41 k-points) to 18 s (bands at 60 k-points) on 16 vCPUs (AMD EPYC), summing to 51 s.", "r²SCAN+rVV10+SOC single point with band energies (20 atoms, 12 k-points, bands at 13 k-points): 10 s on 16 vCPUs (AMD EPYC).", "Together these used 26 vCPU-minutes."]}}